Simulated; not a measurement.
{"formula": "BiScIn2S6", "space_group": "P2_1/m", "property": "band gap under pressure", "method": {"name": "r²SCAN+rVV10, from cells of slightly less and more volume with the shape and atoms relaxed, at 0 K", "program": "dft", "known_error": "In our tests of r²SCAN on nine mostly stiff crystals without moments, the gap's dE/d ln V was on average 1.0 eV from the measured one and its dE/dP 7 meV per GPa, though a soft crystal's error per GPa can be many times that."}, "notes": ["Its molecules, chains or layers are only weakly bound to one another, so the modulus, and any slope per GPa, is rough.", "The slopes leave out spin–orbit coupling, which can change them.", "The remaining notes are on the crystal's structure and ground state.", "Without spin–orbit coupling, the gap in r²SCAN+rVV10 of a compound of Pb, Bi or Po can be far wider than the real one, as it is in PbTe and Bi₂Te₃.", "With spin–orbit coupling a gap in r²SCAN+rVV10 is usually too narrow, so it needn't be nearer the real one than the gap without."], "caution": "The crystal's structure or ground state is in some doubt; see the notes after the results.", "values": {"gap_slope_with_pressure_meV_per_GPa": -52.3, "gap_slope_with_log_volume_eV": 1.88, "least_direct_gap_slope_with_log_volume_eV": -2.7, "hydrostatic_bulk_modulus_GPa": 36.0}, "structure": {"cell": {"a": 11.284, "b": 3.818, "c": 12.759, "beta": 115.91}, "sites": [["Bi", "2e", 0.2114, 0.25, 0.1094], ["Sc", "2e", 0.1802, 0.25, 0.6107], ["In", "2e", 0.5974, 0.25, 0.1416], ["In", "2e", 0.9804, 0.25, 0.752], ["S", "2e", 0.0183, 0.25, 0.3935], ["S", "2e", 0.2332, 0.25, 0.8258], ["S", "2e", 0.5734, 0.25, 0.9182], ["S", "2e", 0.6722, 0.25, 0.3698], ["S", "2e", 0.7435, 0.25, 0.7293], ["S", "2e", 0.9682, 0.25, 0.0921]], "relaxed_in": "r²SCAN+rVV10", "starting_structure": "a calculated one from the Open Quantum Materials Database"}, "ground_state": {"method": "r²SCAN+rVV10", "program": "dft", "energy_above_hull_meV_per_atom": 76, "band_gap_eV": 2.01, "band_gap_with_spin_orbit_eV": 1.75, "magnetic_order": "none"}, "notes_on_the_results": {"notes": ["With 2% less and more volume (steps of 0.02 in ln V), and the shape and atoms relaxed, the pressure changes by +0.76 and −0.68 GPa, which is a bulk modulus of 36.0 GPa. Each 1% of volume changes a by 0.45%, b by 0.21% and c by 0.40%, and the angles too.", "The r²SCAN+rVV10 gap changes by −37 meV when squeezed and by +38 meV when stretched, so dE/d ln V is 1.88 eV and dE/dP is −52.3 meV per GPa.", "The least direct gap changes by +51 meV when squeezed and by −57 meV when stretched, so its dE/d ln V is −2.70 eV and its dE/dP is 75.0 meV per GPa.", "The remaining notes are on the crystal's structure and ground state.", "The crystal's relaxation moved far from the starting structure."]}, "run_times": {"this_property": ["r²SCAN+rVV10 relaxation in a fixed cell, 7 runs (20 atoms, 84 k-points): from 13 s (3 steps) to 81 s (7 steps) on 16 vCPUs, summing to 5.1 min.", "r²SCAN+rVV10 single point with band energies, 3 runs (20 atoms, 18 k-points): from 7 s (bands at 37 k-points) to 15 s (bands at 41 k-points) on 16 vCPUs, summing to 32 s.", "Together these used 91 vCPU-minutes."]}}